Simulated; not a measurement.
{"formula": "Y5IrSe4", "space_group": "I4/mmm", "property": "plasma frequency and Fermi velocity", "method": {"name": "r²SCAN", "program": "The DFT code and BoltzTraP2 26.3.1", "known_error": "In our tests on 28 metals, its plasma frequencies missed the measured ones by 13% in the median and were mostly too high, most of all in the magnets Fe and FeSn, at 1.7 and 2.6 times the measured."}, "notes": ["BoltzTraP2 interpolated the bands from 572 irreducible k-points. The sums over the Fermi surface are at 300 K, without spin–orbit coupling. The plasma frequency is Drude's, unscreened. All electrons are taken to have one mean free path λ, which isn't calculated. Correlations that make electrons heavier are left out."], "structure": {"cell": {"a": 4.06, "c": 29.19}, "sites": [["Y", "2a", 0, 0, 0], ["Y", "4e", 0, 0, 0.2063], ["Y", "4e", 0, 0, 0.4089], ["Ir", "2b", 0, 0, 0.5], ["Se", "4e", 0, 0, 0.105], ["Se", "4e", 0, 0, 0.3057]], "relaxed_in": "r²SCAN", "starting_structure": "a calculated one from the Alexandria database"}, "values": {"plasma_frequency_eV": 3.37, "rms_fermi_velocity_1e5_m_per_s": 5.15, "resistivity_times_mean_free_path_1e-16_ohm_m2": 24.9, "lowest_plasma_frequency_eV": 1.32, "highest_plasma_frequency_eV": 4.02, "resistivity_times_mean_free_path_along_best_axis_1e-16_ohm_m2": 18.0, "resistivity_times_mean_free_path_along_worst_axis_1e-16_ohm_m2": 104}, "ground_state": {"method": "r²SCAN", "program": "dft", "energy_above_hull_meV_per_atom": 67, "magnetic_order": "none"}, "notes_on_the_results": {"notes": ["The plasma frequency is 4.02 eV in the ab plane and 1.32 along c, with a root mean square of 3.37. On their own k-mesh, these sums have 0.39 states per eV and atom at the Fermi level.", "The resistivity times λ is 18.0 × 10⁻¹⁶ Ω m² in the ab plane and 104 along c, with a harmonic mean of 24.9."]}, "run_times": {"this_property": ["r²SCAN single point with band energies (10 atoms, 200 k-points, bands at 40 k-points): 16 s on 4 vCPUs (AMD EPYC).", "r²SCAN single point with band energies, 6 runs (10 atoms, 200 k-points): from 10 s (bands at 106 k-points) to 36 s (bands at 218 k-points) on 16 vCPUs (AMD EPYC), summing to 2.1 min.", "BoltzTraP2, band interpolation and Boltzmann transport, 4 runs (10 atoms, 5 bands): from 3 s (40 irreducible k-points) to 5 s (218 irreducible k-points) on 4 vCPUs (AMD EPYC), summing to 16 s.", "Together these used 37 vCPU-minutes."]}}